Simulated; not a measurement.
{"formula": "Ba4MgU3O12", "space_group": "C2/m", "property": "relaxed structure and formation energy", "method": {"name": "r²SCAN+U (U = 1 eV on uranium)", "program": "dft", "known_error": "On oxides and halides of Ce and uranium in our tests, it missed measured formation enthalpies by 0.04 eV per atom on average."}, "notes": ["A learned potential took the relaxation's first steps, and DFT finished it. No distortion of lower symmetry was looked for, except any that an order of spins or orbitals brings, so the crystal may be unstable against one.", "The values with spin–orbit coupling rest on a further run, with no atom moved and the spins started along c. All the others leave it out.", "The hull is built from a list of measured and predicted phases of these elements, in the same method. Most of those were relaxed by a learned potential and then loosely by DFT, which in a few left the potential's cell as it was.", "The energies of the metals with a U, and of O₂, F₂ and Cl₂, each have a shift that is fitted to measured formation enthalpies.", "A label such as Ba1 counts that element's sites, in the structure's order.", "The formation energy is relative to bcc Ba, hcp Mg, uranium's fitted energy and O₂'s fitted energy.", "Our list of phases has no other structure of this formula, so none was compared.", "The moments on uranium are the spins alone, without the orbital moment, which opposes the spin and is usually as large or larger. The real moments on uranium, and their order, may be quite different, or they may vanish.", "Uranium has no stable isotope, so this crystal is radioactive.", "Its band edges weren't searched for again with spin–orbit coupling, so its gap with that may be too wide. Its two gaps alone don't show whether spin–orbit coupling has inverted the bands.", "The formation energy isn't corrected for spin–orbit coupling.", "In our tests on UO₂, CeO₂ and CeF₃, the gap in r²SCAN+U was about 1 to 3 eV too narrow (against the measured gaps in Chen and Kaltsoyannis, J. Phys. Chem. C 126, 11426, 2022; Lukens et al., Chemical Science, 2023; and Itoh et al., Journal of Luminescence, 2009).", "With spin–orbit coupling a gap in r²SCAN+U is usually too narrow, unless the bands are inverted, so it needn't be nearer the real one than the gap without.", "r²SCAN+U can choose the wrong magnetic order, or give one to a crystal that really has none.", "With a U, an order of the f orbitals can distort a crystal far more than it really does."], "caution": "Some of these results are doubtful; see the notes after them.", "structure": {"cell": {"a": 12.327, "b": 12.208, "c": 8.651, "beta": 90.03}, "sites": [["Ba", "4i", 0.2472, 0, 0.2445], ["Ba", "4i", 0.2533, 0, 0.7481], ["Ba", "8j", 0.0032, 0.2498, 0.2471], ["Mg", "2a", 0, 0, 0], ["Mg", "2d", 0, 0.5, 0.5], ["U", "2b", 0, 0.5, 0], ["U", "2c", 0, 0, 0.5], ["U", "4e", 0.25, 0.25, 0], ["U", "4f", 0.25, 0.25, 0.5], ["O", "4i", 0.0316, 0, 0.7349], ["O", "4i", 0.469, 0, 0.2436], ["O", "8j", 0.1219, 0.3775, 0.0407], ["O", "8j", 0.1248, 0.1242, 0.4576], ["O", "8j", 0.1258, 0.1259, 0.0311], ["O", "8j", 0.1297, 0.3716, 0.468], ["O", "8j", 0.2133, 0.2479, 0.7412]], "relaxed_in": "r²SCAN+U (U = 1 eV on uranium)", "before_relaxation": {"source": "a calculated one from the Alexandria database", "space_group": "Im-3m", "cell": {"a": 8.732}, "sites": [["Ba", "8c", 0.25, 0.25, 0.25], ["Mg", "2a", 0, 0, 0], ["U", "6b", 0, 0.5, 0.5], ["O", "12d", 0.25, 0, 0.5], ["O", "12e", 0.2558, 0, 0]]}}, "values": {"formation_energy_eV_per_atom": -3.402, "energy_above_hull_meV_per_atom": 18, "band_gap_eV": 0.71, "density_g_per_cm3": 7.55, "volume_Å3_per_atom": 16.27, "magnetic_order": "ferromagnetic", "kind_of_order_is_decided_in_this_method": false, "net_moment_μB_per_formula_unit": 4.0, "band_gap_with_spin_orbit_eV": 0.36, "dimensions_of_bonding": 3, "is_polar": false, "nearest_neighbours_Å": {"U–O": 2.07, "Mg–O": 2.2, "Ba–O": 2.67}, "neighbours": {"Ba1 and Ba3": "11 O at 2.67 to 3.37 Å [1 more O at 3.44 to 3.50 Å]", "Ba2": "12 O at 2.74 to 3.42 Å [distorted BaO₁₂ cuboctahedron]", "Mg1 and Mg2": "6 O at 2.20 to 2.33 Å [MgO₆ octahedron]", "U1, U2 and U4": "6 O at 2.07 to 2.21 Å [UO₆ octahedron]", "U3": "6 O (2 at 2.17, 2 at 2.25 and 2 at 2.28 Å) [UO₆ octahedron]", "O1 and O2": "1 U at 2.07 to 2.14 Å, 1 Mg at 2.25 to 2.33 Å and 3 Ba (1 at 2.73 to 2.74 and 2 at 3.08 Å)", "O3 and O4": "2 U at 2.15 to 2.25 Å (161 to 162° apart) and 4 Ba (2 at 2.79 to 2.82 and 2 at 3.31 to 3.37 Å)", "O5 and O6": "1 U at 2.12 to 2.17 Å, 1 Mg at 2.20 to 2.26 Å and 4 Ba (2 at 2.83 to 2.88 and 2 at 3.26 to 3.31 Å)", "O7": "2 U at 2.14 and 2.28 Å (156° apart) and 3 Ba (1 at 2.67, 1 at 3.07 and 1 at 3.12 Å)"}, "shortest_distances_of_other_pairs_Å": {"Ba–Mg": 3.71, "Ba–U": 3.71}, "lowest_mixture_of_other_formulas": [{"formula": "Ba3MgU2O9", "space_group": "P-3m1", "share_of_atoms": 0.75, "formation_energy_eV_per_atom": -3.415, "structure_is_from": "Alexandria"}, {"formula": "BaUO3", "space_group": "Pnma", "share_of_atoms": 0.25, "formation_energy_eV_per_atom": -3.439, "structure_is_from": "the Materials Project"}], "energy_above_that_mixture_meV_per_atom": 18}, "notes_on_the_results": {"notes": ["The crystal's relaxation began in space group Im-3m with 20 atoms in the primitive cell, and didn't keep that symmetry.", "Through its 11 O, Ba1 shares faces with 4 Ba, 1 Mg and 5 U, edges with 2 Ba, 1 Mg and 1 U, and corners with 11 Ba. Through its 12 O, Ba2 shares faces with 6 Ba, 2 Mg and 6 U, and corners with 11 Ba. Through its 11 O, Ba3 shares faces with 5 Ba, 2 Mg and 4 U, edges with 1 Ba and 2 U, and corners with 10 Ba. Through its 6 O, Mg1 shares faces with 6 Ba, edges with 2 Ba, and corners with 6 U. Through its 6 O, Mg2 shares faces with 8 Ba, and corners with 6 U. Through its 6 O, U1 shares faces with 8 Ba, and corners with 2 Mg and 4 U (U–O–U 162°). Through their 6 O, U2 to U4 each share faces with 6 Ba, edges with 2 Ba, and corners with 2 Mg and 4 U (U–O–U 156 to 162°).", "The magnetic order is undecided, since the lowest states are too close to rank with confidence.", "The gap depends on the order: in r²SCAN+U and on the same k-points, another state, with a net moment of 2.0 μB per formula unit, has a gap that is 0.19 eV wider.", "Occupations of the f shells' natural orbitals, out of 1 for each spin, with U = 1 eV on uranium: U4, majority 1.00, 0.27, 0.23, 0.19, 0.11, 0.08, 0.07 and minority 0.20, 0.18, 0.15, 0.09, 0.08, 0.07, 0.00; U3, majority 0.98, 0.95, 0.19, 0.12, 0.10, 0.05, 0.04 and minority 0.13, 0.11, 0.10, 0.05 × 2, 0.03, 0.00; U1, majority 1.00, 0.26, 0.23, 0.22, 0.10, 0.09, 0.08 and minority 0.19, 0.17, 0.16, 0.08 × 2, 0.07, 0.00; U2, majority 1.00, 0.30, 0.20, 0.19, 0.09 × 2, 0.06 and minority 0.23, 0.16 × 2, 0.09 × 2, 0.06, 0.00. These 5f orbitals are found without spin–orbit coupling, which would mix them, so the real states are combinations of them.", "The electrons with a U may settle in several states, and this is the lowest that a search found in this cell. The orbitals with a U have less symmetry than the starting structure, and the atoms were free to follow.", "Whether the band gap is direct is left open, since the calculated cell is nearly 4 copies of a smaller one, whose bands it folds together."]}, "run_times": {"relaxation_and_ground_state": ["The learned potential PET-OMat, first guess at the structure, which DFT may not use (20 atoms): 6 s on 4 vCPUs (AMD EPYC).", "r²SCAN+U single point, 6 runs (20 atoms): from 31 s to 5.1 min (both of those: 3×3×3 k-mesh, spin-polarised) on 4 vCPUs (Intel Xeon), summing to 11 min.", "r²SCAN+U single point, 37 runs (spin-polarised): from 39 s to 22 min (both of those: 40 atoms, 32 k-points, light settings) on 16 vCPUs, summing to 2.6 h.", "r²SCAN+U search for the lowest filling of the orbitals, 3 runs (spin-polarised, light settings): from 5.1 min (20 atoms, 2×2×2 k-mesh) to 14 min (40 atoms, 4 k-points) on 4 vCPUs (Intel Xeon), summing to 31 min.", "r²SCAN+U relaxation, 12 runs (spin-polarised): from 2.4 min (20 atoms, 5×5×5 k-mesh, 5 steps) to 61 min (80 atoms, 16 k-points, 24 steps) on 16 vCPUs, summing to 3.0 h.", "r²SCAN+U relaxation, 6 runs (40 atoms, spin-polarised): from 15 min (54 k-points, 2 steps) to 64 min (32 k-points, 13 steps) on 32 vCPUs (Intel Xeon), summing to 3.8 h.", "r²SCAN+U relaxation, unconverged, 2 runs (spin-polarised, 30 steps): 42 min (40 atoms, 30 k-points) and 45 min (20 atoms, 60 k-points) on 16 vCPUs (Intel Xeon).", "r²SCAN+U relaxation, unconverged (40 atoms, 54 k-points, spin-polarised, 30 steps): 4.1 h on 32 vCPUs (Intel Xeon).", "r²SCAN+U relaxation, with its SCF unconverged, 8 runs (spin-polarised): from 6.8 min to 21 min (both of those: 40 atoms, 54 k-points) on 16 vCPUs, summing to 83 min.", "r²SCAN+U relaxation, stopped by an error (20 atoms, 60 k-points, spin-polarised, 30 steps): 58 min on 32 vCPUs (Intel Xeon).", "r²SCAN+U single point with band energies, 3 runs (40 atoms, spin-polarised): from 3.6 min (54 k-points, bands at 38 k-points) to 21 min (54 k-points, bands at 77 k-points) on 16 vCPUs, summing to 31 min.", "r²SCAN+U+SOC single point with band energies (40 atoms, 16 k-points, bands at 17 k-points): 22 min on 32 vCPUs (Intel Xeon).", "Together these used 443 vCPU-hours."]}}